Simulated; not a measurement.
{"formula": "BiCm3O7", "space_group": "Cmcm", "property": "relaxed structure and formation energy", "method": {"name": "r²SCAN", "program": "dft", "known_error": "On compounds of Pa to Cm in our tests, with or without rVV10, it missed over 50 measured formation enthalpies by 0.07 to 0.08 eV per atom and 147 volumes by 2.2% on average."}, "notes": ["DFT took every step of the relaxation. No distortion of lower symmetry was looked for, except any that an order of spins or orbitals brings, so the crystal may be unstable against one.", "The values with spin–orbit coupling rest on a further run, with no atom moved and the spins started along c. All the others leave it out. With Pa to Cm we haven't tested the coupling's effect on the formation energy against measurement, and it can differ much between functionals and between programs.", "The hull is built from a list of measured and predicted phases of these elements, in the same method. Most of those were relaxed by a learned potential and then loosely by DFT, which in a few left the potential's cell as it was.", "In our tests the cohesive energies of Th to Cm missed by up to 1 eV per atom.", "Without spin–orbit coupling, which lowers free atoms of Tl, Pb, Bi and Po, the cohesive energy is too high.", "The density takes Cm's mass number as 247.", "A label such as Cm1 counts that element's sites, in the structure's order.", "Our list of phases has no other structure of this formula, so none was compared.", "Nearly all the compounds of Cm from which the hull is built are copies of like elements' compounds, so a missing competing phase is likelier than usual.", "Curium has no stable isotope, so this crystal is radioactive.", "Its gap is called direct or indirect in the zone of the magnetic cell, which is twice as large as the crystal's primitive cell and folds its bands.", "Its band edges weren't searched for again with spin–orbit coupling, so its gap with that may be too wide. Its two gaps alone don't show whether spin–orbit coupling has inverted the bands.", "With spin–orbit coupling a gap in r²SCAN is usually too narrow, unless the bands are inverted, so it needn't be nearer the real one than the gap without.", "r²SCAN can choose the wrong magnetic order, or give one to a crystal that really has none."], "structure": {"cell": {"a": 7.702, "b": 10.934, "c": 7.807}, "sites": [["Bi", "4a", 0, 0, 0], ["Cm", "4b", 0, 0.5, 0], ["Cm", "8g", 0.234, 0.2346, 0.25], ["O", "4c", 0, 0.0781, 0.25], ["O", "4c", 0, 0.3644, 0.25], ["O", "4c", 0, 0.6305, 0.25], ["O", "16h", 0.2039, 0.125, 0.5305]], "relaxed_in": "r²SCAN", "before_relaxation": {"source": "a guess, made by putting other elements into another crystal's structure, with its cell estimated from like compounds, by learned potentials and a fit to DFT's volumes", "space_group": "Cmcm", "cell": {"a": 7.703, "b": 10.928, "c": 7.788}, "sites": [["Bi", "4a", 0, 0, 0], ["Cm", "4b", 0, 0.5, 0], ["Cm", "8g", 0.234, 0.235, 0.25], ["O", "4c", 0, 0.0821, 0.25], ["O", "4c", 0, 0.3639, 0.25], ["O", "4c", 0, 0.6309, 0.25], ["O", "16h", 0.2063, 0.1257, 0.5292]]}}, "values": {"formation_energy_eV_per_atom": -2.773, "energy_above_hull_meV_per_atom": 5, "cohesive_energy_eV_per_atom": 5.82, "band_gap_eV": 0.68, "gap_is_direct": true, "least_direct_gap_eV": 0.68, "density_g_per_cm3": 10.73, "volume_Å3_per_atom": 14.94, "magnetic_order": "antiferromagnetic", "kind_of_order_is_decided_in_this_method": true, "net_moment_μB_per_formula_unit": 0.0, "formation_energy_with_spin_orbit_eV_per_atom": -2.711, "band_gap_with_spin_orbit_eV": 0.39, "dimensions_of_bonding": 3, "is_polar": false, "nearest_neighbours_Å": {"Bi–O": 2.1, "Cm–O": 2.29}, "neighbours": {"Bi": "6 O (4 at 2.10 and 2 at 2.13 Å) [BiO₆ octahedron, angles 81 to 99°]", "Cm1": "8 O (2 at 2.42, 2 at 2.45 and 4 at 2.67 Å) [CmO₈ cube]", "Cm2": "7 O at 2.29 to 2.51 Å", "O1": "2 Bi at 2.13 Å (133° apart) and 2 Cm at 2.49 Å", "O2 and O3": "4 Cm at 2.29 to 2.45 Å", "O4": "1 Bi at 2.10 Å and 3 Cm (1 at 2.35, 1 at 2.51 and 1 at 2.67 Å)"}, "shortest_distances_of_other_pairs_Å": {"Cm–Cm": 3.6, "Bi–Cm": 3.69, "Bi–Bi": 3.9}, "lowest_mixture_of_other_formulas": [{"formula": "BiCm6O12", "space_group": "R-3", "share_of_atoms": 0.768, "formation_energy_eV_per_atom": -3.041, "structure_is_by_analogy": true}, {"formula": "BiCmO4", "space_group": "P2_1/c", "share_of_atoms": 0.182, "formation_energy_eV_per_atom": -2.08, "structure_is_by_analogy": true}, {"formula": "Bi2O3", "space_group": "P2_1/c", "share_of_atoms": 0.051, "formation_energy_eV_per_atom": -1.284, "structure_is_from": "the Materials Project"}], "energy_above_that_mixture_meV_per_atom": 5}, "notes_on_the_results": {"notes": ["Through its 6 O, Bi shares edges with 6 Cm, and corners with 2 Bi (Bi–O–Bi 133°) and 4 Cm. Through its 8 O, Cm1 shares edges with 2 Bi and 10 Cm. Through its 7 O, Cm2 shares edges with 2 Bi and 7 Cm, and corners with 2 Bi and 1 Cm.", "The formation energy is relative to rhombohedral Bi, antiferromagnetic distorted double hcp Cm and O₂ molecules.", "The relaxed crystal is itself among the listed phases, one built by analogy with a form of Sm₃SbO₇.", "At its size, the gap in r²SCAN is typically 20 to 40% too narrow, by our tests, and can be under half the real one."]}, "run_times": {"relaxation_and_ground_state": ["r²SCAN single point, 5 runs (22 atoms, spin-polarised): from 72 s to 2.4 min (both of those: 48 k-points, light settings) on 4 vCPUs (Intel Xeon), summing to 9.5 min.", "r²SCAN single point, 17 runs (spin-polarised): from 15 s (22 atoms, 48 k-points, light settings) to 2.9 min (44 atoms, 64 k-points) on 16 vCPUs, summing to 21 min.", "r²SCAN relaxation, 2 runs (spin-polarised): 3.1 min (22 atoms, 128 k-points, 6 steps) and 8.3 min (44 atoms, 64 k-points, 5 steps) on 16 vCPUs (Intel Xeon).", "r²SCAN single point with band energies, 3 runs (44 atoms, spin-polarised): from 68 s (64 k-points, bands at 30 k-points) to 7.3 min (64 k-points, bands at 98 k-points) on 16 vCPUs, summing to 10 min.", "r²SCAN+SOC single point with band energies (44 atoms, 24 k-points, bands at 13 k-points): 12 min on 16 vCPUs (AMD EPYC).", "Together these used 15 vCPU-hours."]}}